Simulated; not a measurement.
{"formula": "La2Pd4GeAs3", "space_group": "P-4m2", "property": "orbital make-up of the electronic states", "method": {"name": "r²SCAN, with Löwdin's projections of the states", "program": "our DFT code", "known_error": "In our tests on 61 crystals, our DFT code and VASP agreed within 0.05 eV on a centre and 1 point on a share nine times in ten, but another choice of orbitals often changes a share by 10 to 60% of itself, and typically moves a centre by 0.1 eV, or by 0.3 for an early metal's d and 0.7 for a metal's p."}, "notes": ["Our DFT code projects the states on free atoms' orbitals, made orthogonal by Löwdin's method, and our own script averages over energy, so counts and shares are approximate.", "A shell's centre is the mean energy of the middle 80% of its filled states, over all its element's atoms, and its marks are the means around their 10% and 90% points. Its count includes its share of the bonds, so a formally empty shell has one too.", "Energies are from the Fermi level, and states are counted down to −12 eV, or −17 for La 5d, Ge 4s, Ge 4p, As 4s and As 4p. A shell may have gaps between its marks, so its centre is a mean and needn't be a level. Weight in a distant band can pull a mark far out, and the centre too.", "Densities of states are of both spins, and are converged to about 5%, except beside narrow peaks and in dips. Those at the Fermi level are averaged over about 0.1 eV, so beside a steep edge they take in its tail.", "The rest of the states lies in shells that aren't named, such as most elements' outer s, or in no orbital, as between the atoms. Most metals' empty p shells aren't projected on, so their neighbours' counts and shares take in part of that weight.", "The d shell of La is wide enough to take in part of the neighbours' states, so its weight in the filled states and at the Fermi level can be too high.", "The f shell of La is empty in the free atom, so its count is mixed in from other states, and its weight in the filled states and at the Fermi level depends much on the projection."], "values": {"filled_shells": {"La 5d": {"electrons_per_atom": 2.1, "centre_eV": -2.67, "lower_mark_eV": null, "upper_mark_eV": -0.4}, "La 4f": {"electrons_per_atom": 0.2, "centre_eV": -1.89, "lower_mark_eV": -5.1, "upper_mark_eV": -0.2}, "Pd 4d": {"electrons_per_atom": 9.2, "centre_eV": -3.53, "lower_mark_eV": -5.3, "upper_mark_eV": -1.6}, "Ge 4s": {"electrons_per_atom": 1.5, "centre_eV": -8.5, "lower_mark_eV": -10.2, "upper_mark_eV": -1.8}, "Ge 4p": {"electrons_per_atom": 2.7, "centre_eV": -3.35, "lower_mark_eV": -6.6, "upper_mark_eV": -0.7}, "As 4s": {"electrons_per_atom": 1.6, "centre_eV": -11.53, "lower_mark_eV": -12.3, "upper_mark_eV": -5.7}, "As 4p": {"electrons_per_atom": 3.6, "centre_eV": -3.74, "lower_mark_eV": -5.7, "upper_mark_eV": -0.7}}, "states_at_the_fermi_level_per_eV_per_atom": 0.38, "mean_states_per_eV_per_atom_in_ranges_from_the_fermi_level": {"−1.5 to 0 eV": 0.59, "−0.3 to 0 eV": 0.47, "0 to 0.3 eV": 0.34, "0 to 1.5 eV": 0.31}, "shares_at_the_fermi_level_percent": {"Pd 4d": 29, "As 4p": 28, "La 5d": 20, "Ge 4p": 9, "La 4f": 4, "As 4s": 3, "Ge 4s": 1, "the rest": 5}, "states_at_the_fermi_level_per_eV_per_atom_of_its_element": {"La 5d": 0.37, "La 4f": 0.085, "Pd 4d": 0.27, "Ge 4s": 0.054, "Ge 4p": 0.35, "As 4s": 0.039, "As 4p": 0.35}}, "structure": {"cell": {"a": 4.392, "c": 10.156}, "sites": [["La", "2g", 0, 0.5, 0.2482], ["Pd", "1a", 0, 0, 0], ["Pd", "1b", 0.5, 0.5, 0], ["Pd", "2g", 0, 0.5, 0.6227], ["Ge", "1c", 0.5, 0.5, 0.5], ["As", "1d", 0, 0, 0.5], ["As", "2g", 0, 0.5, 0.8664]], "relaxed_in": "r²SCAN", "starting_structure": "a calculated one from the Alexandria database"}, "ground_state": {"method": "r²SCAN", "program": "our DFT code", "energy_above_hull_meV_per_atom": 39, "magnetic_order": "none"}, "notes_on_the_results": {"notes": ["Part of La 5d lies far down, among the s bands, which pull its lower mark down to −8.3 eV, so that isn't given as a value.", "Within 1.5 eV of the Fermi level the density of states, per eV and atom and averaged over about 0.1 eV, is highest (0.81) at −0.80 eV. Within 1.5 eV of the Fermi level it is lowest (0.24) at +1.40 eV."]}, "run_times": {"this_property": ["Our DFT code, r²SCAN single point with density of states (10 atoms, 256 k-points, 1,575-point k-mesh for the density of states): 35 s on 16 vCPUs (AMD EPYC)."]}}